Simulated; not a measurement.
{"formula": "Tl2Sr3I8", "space_group": "C2/m", "property": "electric field gradients and quadrupole couplings", "method": {"name": "r²SCAN+rVV10", "program": "dft", "known_error": "In our tests on 74 crystals, 83 quadrupole couplings of various elements lay typically 10% from the measured ones, and within 25% four times in five, though small ones can be far off."}, "notes": ["The gradients are for atoms at rest. Vzz is the tensor's principal value of largest size. A coupling is the size of eQVzz/h, for the isotope's tabulated quadrupole moment Q (Stone, IAEA, INDC(NDS)-0833, 2021). A site's number counts its element's sites in the structure's order.", "Spin–orbit coupling is left out, which can move the gradients at and beside Tl and I. In our tests it moved some heavy elements' by next to nothing, and Bi's in Bi₂Se₃ by over half.", "We haven't compared a gradient at Tl with measurement, so the known error doesn't cover it.", "The remaining notes are on the crystal's structure and ground state.", "Without spin–orbit coupling, the gap in r²SCAN+rVV10 of a halide of Tl or Pb is typically about 10% too narrow.", "With spin–orbit coupling a gap in r²SCAN+rVV10 is usually too narrow, so it needn't be nearer the real one than the gap without."], "structure": {"cell": {"a": 17.141, "b": 9.405, "c": 8.138, "beta": 108.31}, "sites": [["Tl", "4i", 0.2606, 0, 0.8394], ["Sr", "2a", 0, 0, 0], ["Sr", "4h", 0, 0.2598, 0.5], ["I", "4i", 0.112, 0, 0.4103], ["I", "4i", 0.379, 0, 0.5659], ["I", "8j", 0.1146, 0.2414, 0.9053]], "relaxed_in": "r²SCAN+rVV10", "starting_structure": "a calculated one from the Alexandria database"}, "values": {"sites": {"Tl": {"Vzz_1e21_V_per_m2": -5.32, "asymmetry": 0.53}, "Sr1": {"Vzz_1e21_V_per_m2": 1.65, "asymmetry": 0.3, "isotope": "87Sr", "quadrupole_coupling_size_MHz": 12.2, "highest_NQR_line_MHz": 2.02}, "Sr2": {"Vzz_1e21_V_per_m2": 0.41, "asymmetry": 0.23, "isotope": "87Sr", "quadrupole_coupling_size_MHz": 3.06, "highest_NQR_line_MHz": 0.507}, "I1": {"Vzz_1e21_V_per_m2": 5.21, "asymmetry": 0.6, "Vzz_axis": "along its bonds to Sr and Tl", "isotope": "127I", "quadrupole_coupling_size_MHz": 86.7, "highest_NQR_line_MHz": 24.5}, "I2": {"Vzz_1e21_V_per_m2": -12.2, "asymmetry": 0.73, "Vzz_axis": "at 81° to its shortest bond (to Sr)", "isotope": "127I", "quadrupole_coupling_size_MHz": 202, "highest_NQR_line_MHz": 56.0}, "I3": {"Vzz_1e21_V_per_m2": 6.63, "asymmetry": 0.52, "Vzz_axis": "towards a neighbouring Tl", "isotope": "127I", "quadrupole_coupling_size_MHz": 110, "highest_NQR_line_MHz": 31.6}}}, "ground_state": {"method": "r²SCAN+rVV10", "program": "dft", "energy_above_hull_meV_per_atom": 56, "magnetic_order": "none"}, "notes_on_the_results": {"notes": ["By Löwdin's projections, I1's p orbital along the axis of Vzz holds 1.75 electrons, and the two across it 1.80 each on average; I2's p orbital along the axis of Vzz holds 1.86 electrons, and the two across it 1.76 each on average; I3's p orbital along the axis of Vzz holds 1.74 electrons, and the two across it 1.80 each on average. These counts move charge from anions to cations, so they compare only between sites with like neighbours, and to about 0.03 electron. In our tests an imbalance of under 0.2 electron followed the gradient poorly."]}, "run_times": {"this_property": ["r²SCAN+rVV10 single point with electric field gradients (13 atoms, 72 k-points): 27 s on 16 vCPUs (Intel Xeon).", "r²SCAN+rVV10 single point (13 atoms, 72 k-points): 28 s on 16 vCPUs (Intel Xeon).", "Together these used 15 vCPU-minutes."]}}